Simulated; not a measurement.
{"film": "amorphous In–Ga–Zn oxide (In:Ga:Zn = 5:1:3)", "defect": "one added H", "method": "Plane-wave PAW DFT in VASP 6.6.1, with the potentials In_d, Ga_d_GW, Zn, O and H, at 450 eV, in a periodic amorphous cell of about 72 metal atoms, made self-consistent at the one k-point (¼, ¼, ¼). Each run begins with a rough one in PBEsol, which in a charged cell gives a BRMIX warning, as it starts from neutral atoms. Every run is a single point at a structure that r²SCAN relaxed in our DFT code, in a cell that a learned potential had quenched. A defect's structure is a minimum from a search about one site. It needn't be the lowest there, nor its charge the stable one. The cell has one defect for about 100 O, and a uniform background cancels any charge. Its O are matched to the perfect film's by the least movement, which also names any vacant site, and a distance from the defect is from the nearest of that site and its H. The O K edge is the absorption of X-rays by one O's 1s electron, in the dipole approximation, as the mean of three polarisations. The cell is made self-consistent, without spin, with a whole 1s electron or half of one taken from that O and from the cell, in the meta-GGA r²SCAN or LAK. With that density held, the empty levels are found at four special k-points. A line's energy is its level, plus the cost in total energy of the whole hole in the same functional, plus one constant for each method, which puts crystalline ZnO's highest peak at 537.6 eV, the median of seven published spectra, which span 1.1 eV. Lines are Gaussians, 1 eV wide at half height, and there are no vibrations or excitations of a second electron. Everything is for 528 to 548 eV. The edge is where the cross-section first reaches 0.25 Mb, the mean energy is weighted by it, and a peak is a maximum that stands out by 3% of the highest. An initial-state shift is the depth of r²SCAN's 1s level with no hole, less the mean in the perfect cell. For that, the levels of the half of the atoms that lie furthest from the defect are aligned with the perfect cell's. The O is the hydroxyl's, or at a vacancy the one within 4 Å whose level the vacancy changes most, up or down. It's compared with the O at the same site of the perfect film. A film's spectrum would be the mean over all its O. The initial-state shifts aren't corrected for the charged defect's periodic images or background. In, Ga and Zn count as bonded to O within 2.65, 2.35 and 2.5 Å, and to H within 2.45, 2.2 and 2.25, and H to O within 1.3.", "film's_making": "The film is modelled by 6 cubic, periodic and stoichiometric cells of 168 atoms, with no surface and no hydrogen of their own. A learned potential cooled each from a melt, at 10 K/ps from 1,900 to 700 K, at no pressure. 2 more of this film's cells were dropped for beginning to crystallise. r²SCAN relaxed the cells to zero pressure, though a cube keeps a shear stress of about 1 GPa, and aged them: it put a vacancy (neutral, and +2) or a proton at each O, or a hydride beside each metal atom, relaxed, undid that and relaxed again, and kept any form that was over 0.04 eV lower with no O–O or metal–metal bond. A wider search can still find lower ones. A sputtered or ALD film isn't made so, and its structure may differ.", "known_errors": "At three sites in r²SCAN with a whole hole, a 3×3×3 mesh in place of the four k-points changed the cross-section by 1% on average, and moved the edge and peaks by at most 0.1 eV, though a faint peak can come or go. No larger cell was tried, and no second code has repeated a spectrum.", "lab_check": "Six measured peaks of crystalline β-Ga₂O₃, In₂O₃ and Mg(OH)₂ were compared with our nearest ones. On the scale that we had fixed beforehand, from the highest peaks of ZnO and MgO, r²SCAN's with a whole hole were 1.0 eV off on average, or 30% of the peaks' spacing, which misses our bar of 15%. That matched different peaks of MgO, so after seeing the spectra we set the scale here on ZnO alone. On it the miss is 0.5 eV (15%) with a whole hole in either functional, which is no fresh test. Half a hole does as well on the oxides, but gives no separate first peak in the hydroxide. The heights weren't checked, and we found no measured spectrum of a film like these or of a defect.", "series": "O K edges: added H atoms in amorphous In–Ga–Zn oxide (In:Ga:Zn = 5:1:3)", "cell": {"name": "cell 1, site 163", "atoms_with_no_defect": "In40 Ga8 Zn24 O96", "side_Å": 12.89, "film's_density_g/cm³": 6.31}, "charge": "+1", "hydrogen_is": "a hydroxyl", "atoms_within_4_Å_of_the_defect_or_described_below,_by_their_numbers_in_this_cell,_xyz_in_Å": "H 168: 0.00 0.00 0.00; O 152: -0.53 0.25 -0.80; O 127: 0.83 -0.12 1.49; Zn 69: 0.14 2.17 -0.81; Zn 71: -2.52 0.37 -0.18; In 3: 1.08 -0.28 -2.32; O 163: 2.19 -1.15 -0.77; In 19: -0.76 -1.51 1.97; O 99: -1.09 -2.61 0.12; Ga 44: 0.70 1.48 2.33; O 136: 1.85 1.64 -1.53; O 126: 0.37 2.78 0.97; O 132: -2.47 -0.26 1.65; Zn 57: 3.05 0.57 -0.25; In 36: -1.85 -2.28 -1.82; O 128: 0.03 -2.17 -2.83; O 141: -2.79 2.24 0.32; In 18: 2.53 -1.37 2.20; O 119: 0.96 -2.81 2.08; O 107: -3.30 -0.80 -1.49; Zn 66: 0.56 -3.75 0.35; O 88: -0.33 0.63 -3.77; Zn 56: -1.51 3.17 1.64; O 103: -0.81 2.10 3.22", "O": "atom 152", "is": "a hydroxyl's O", "neighbours_(and_how_many_O_each_metal_has)": "Zn at 2.03 Å (4 O), Zn at 2.08 Å (4 O), In at 2.28 Å (6 O); H at 0.996 Å", "from_the_defect_Å": 1.0, "in_the_perfect_film": "Zn at 1.98 Å (4 O), Zn at 1.99 Å (4 O), In at 2.24 Å (6 O), In at 2.38 Å (6 O)", "moved_from_there_Å": 0.55, "initial-state_shift_in_r²SCAN_eV": 0.7, "of_which_the_change_from_the_perfect_film_eV": 1.11, "absorption_in_the_perfect_film": {"cross-section_in_Mb_at_every_0.5_eV_from_528_eV": {"r²SCAN, whole hole": "0.00 0.00 0.00 0.00 0.02 0.05 0.13 0.26 0.43 0.65 0.84 0.92 0.85 0.77 0.78 0.80 0.86 0.89 0.82 0.82 0.84 0.75 0.59 0.45 0.39 0.37 0.35 0.31 0.32 0.38 0.39 0.37 0.36 0.37 0.35 0.32 0.29 0.28 0.29 0.33 0.34", "r²SCAN, half a hole": "0.00 0.00 0.01 0.02 0.05 0.11 0.20 0.30 0.43 0.58 0.77 0.89 0.87 0.83 0.81 0.87 0.99 0.99 1.02 1.15 1.16 1.00 0.77 0.62 0.55 0.50 0.41 0.38 0.45 0.47 0.44 0.43 0.45 0.45 0.40 0.35 0.32 0.32 0.35 0.37 0.36", "LAK, whole hole": "0.00 0.00 0.00 0.00 0.02 0.05 0.13 0.27 0.43 0.65 0.84 0.91 0.84 0.77 0.77 0.77 0.83 0.87 0.79 0.78 0.81 0.73 0.57 0.43 0.37 0.35 0.33 0.31 0.32 0.38 0.39 0.37 0.36 0.35 0.34 0.31 0.28 0.27 0.30 0.33 0.33"}, "peaks_in_eV_(and_Mb)": {"r²SCAN, whole hole": "533.5 (0.92), 536.4 (0.90), 537.9 (0.85), 542.8 (0.40)", "r²SCAN, half a hole": "533.6 (0.89), 537.7 (1.18), 542.4 (0.48)", "LAK, whole hole": "533.5 (0.91), 536.3 (0.87), 537.9 (0.81), 542.8 (0.40)"}, "edge_eV": {"r²SCAN, whole hole": 531.46, "r²SCAN, half a hole": 531.25, "LAK, whole hole": 531.44}, "mean_energy_eV": {"r²SCAN, whole hole": 538.11, "r²SCAN, half a hole": 538.29, "LAK, whole hole": 538.08}}, "absorption_with_the_defect": {"cross-section_in_Mb_at_every_0.5_eV_from_528_eV": {"r²SCAN, whole hole": "0.00 0.00 0.00 0.00 0.00 0.00 0.00 0.00 0.01 0.04 0.10 0.20 0.33 0.48 0.64 0.77 0.82 0.92 0.98 1.05 1.45 1.86 1.77 1.38 0.95 0.64 0.56 0.49 0.39 0.34 0.36 0.39 0.34 0.28 0.27 0.28 0.27 0.26 0.26 0.25 0.26", "r²SCAN, half a hole": "0.00 0.00 0.00 0.00 0.00 0.00 0.01 0.02 0.04 0.08 0.14 0.21 0.29 0.39 0.52 0.59 0.66 0.74 0.73 0.80 1.00 1.20 1.51 1.91 1.82 1.36 1.09 0.85 0.66 0.59 0.63 0.59 0.45 0.38 0.39 0.36 0.33 0.32 0.30 0.29 0.31", "LAK, whole hole": "0.00 0.00 0.00 0.00 0.00 0.00 0.00 0.00 0.01 0.03 0.09 0.18 0.29 0.44 0.60 0.77 0.84 0.93 1.00 1.04 1.39 1.83 1.76 1.36 0.96 0.65 0.54 0.49 0.39 0.32 0.34 0.37 0.36 0.30 0.27 0.28 0.27 0.25 0.26 0.26 0.25"}, "peaks_in_eV_(and_Mb)": {"r²SCAN, whole hole": "538.6 (1.89)", "r²SCAN, half a hole": "539.7 (1.97)", "LAK, whole hole": "538.7 (1.87)"}, "edge_eV": {"r²SCAN, whole hole": 533.7, "r²SCAN, half a hole": 533.76, "LAK, whole hole": 533.82}, "mean_energy_eV": {"r²SCAN, whole hole": 539.24, "r²SCAN, half a hole": 539.93, "LAK, whole hole": 539.28}}, "change_from_the_perfect_film_eV": {"edge": {"r²SCAN, whole hole": 2.25, "r²SCAN, half a hole": 2.5, "LAK, whole hole": 2.38}, "mean energy": {"r²SCAN, whole hole": 1.13, "r²SCAN, half a hole": 1.64, "LAK, whole hole": 1.19}}, "run_times": ["r²SCAN ground state, with core levels and field gradients, in VASP, 2 runs (168 to 169 atoms): 704 to 720 s each on 16 vCPUs (AMD EPYC, Intel Xeon).", "r²SCAN single point with a core hole, and its absorption at that density, in VASP, 2 runs (168 to 169 atoms): 2,507 to 2,775 s each on 16 vCPUs (AMD EPYC).", "r²SCAN single point with half a core hole, and its absorption at that density, in VASP, 2 runs (168 to 169 atoms): 1,994 to 2,534 s each on 16 vCPUs (AMD EPYC).", "LAK single point with a core hole, and its absorption at that density, in VASP, 2 runs (168 to 169 atoms): 2,458 to 3,968 s each on 16 vCPUs (AMD EPYC).", "LAK ground state, with core levels and field gradients, in VASP, 2 runs (168 to 169 atoms): 557 to 638 s each on 16 vCPUs (Intel Xeon)."]}